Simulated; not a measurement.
{"formula": "Ti2OF5", "space_group": "I4/mmm", "property": "surface energy and work function", "of": {"face": "(1 1 2)", "termination": "half a plane of Ti2F2, with OF3 at 1.40 Å beneath it as cut"}, "method": {"name": "r²SCAN on a slab", "program": "dft", "known_error": "In our r²SCAN tests on four faces of Fe and Ni, work functions were 0.25 to 1.0 eV too low, and Fe's mean surface energy matched measurement; other magnets' are untested."}, "notes": ["The slab was started in the crystal's magnetic order, and no other was tried at the face.", "The surface stress is rough: in our test on one face of a metal, it went from 0.8 to 1.9 N/m with the mesh and the thickness.", "The moments are sizes, for each element's outermost atoms, however deep those lie. Each is within a sphere whose radius is about 0.4 of its atom's shortest bond, so a change in that bond at the face changes the value by that alone.", "The cut leaves half of one plane on each side, and a face that ends in a whole plane can have very different values.", "The cut breaks 9.4 Ti–F (1.95 Å) and 4.7 Ti–O (1.79 Å) bonds per nm², for the two new faces together.", "The slab's atoms weren't shaken in DFT, so any distortion that orders the orbitals at the face may have been missed. In our tests with a U on six faces whose ions have a choice of orbitals, shaking lowered two surface energies, by 12 and 23%.", "The slab is bare and stoichiometric. A learned potential (PET-OMat) chose its cut and starting positions, from which r²SCAN relaxed it, with its middle held. A reconstruction may have been missed, and no other thickness was tried.", "The remaining notes are on the crystal's structure and ground state.", "Without a U, r²SCAN can turn an insulating oxide or halide with moments into a metal.", "r²SCAN can give a metal moments that are too large, or that the real one lacks, and can choose the wrong order."], "caution": "Some of these results are doubtful; see the notes after them.", "values": {"surface_energy_J_per_m2": 0.51, "work_function_eV": 5.14, "tensile_surface_stress_averaged_over_directions_N_per_m": 1.0, "outer_atoms_move_out_from_slab_middle_A": {"F": 0.76, "Ti": -1.05}, "moment_within_spheres_of_topmost_atoms_μB": {"Ti": 0.07}, "their_moment_within_spheres_in_the_crystal_μB": {"Ti": 0.36}}, "structure": {"cell": {"a": 5.507, "c": 7.593}, "sites": [["Ti", "4e", 0, 0, 0.236], ["O", "2a", 0, 0, 0], ["F", "2b", 0, 0, 0.5], ["F", "8f", 0.25, 0.25, 0.25]], "relaxed_in": "r²SCAN", "starting_structure": "a calculated one, made by putting other elements into a structure from the Materials Project or the Crystallography Open Database and relaxing it with the learned potential PET-OMat", "slab": {"atoms": 32, "thickness_A": 10.9, "surface_cell": {"a": 5.44, "b": 7.79, "gamma": 90.0}}}, "ground_state": {"method": "r²SCAN", "program": "dft", "energy_above_hull_meV_per_atom": 2, "magnetic_order": "ferromagnetic"}, "notes_on_the_results": {"notes": ["Relaxing forms new Ti–O bonds of 1.77 Å in place of severed ones.", "It moves Ti atoms by up to 2.3 Å, so the values are of a face that has rearranged, and may no longer end as it was cut.", "In r²SCAN+U (U = 1.4 eV on Ti) the crystal is a metal. Here it's relaxed and cut without the U, which our slabs keep only for closed shells, or for magnets with a clear gap. The slab's d or f electrons may still have settled in other orbitals than the crystal's, which isn't checked directly.", "Another cut of this face gives 0.51 J/m².", "The remaining notes are on the crystal's structure and ground state.", "The crystal's relaxation began in space group Imm2 with 8 atoms in the primitive cell, and ended within 0.03 Å of the higher symmetry of space group I4/mmm."]}, "run_times": {"this_property": ["The learned potential PET-OMat, first guess at the structure, which DFT may not use (8 atoms): 8 s on 4 vCPUs (AMD EPYC).", "The learned potential PET-OMat, screening and relaxations of candidate slabs, 3 runs (at most 96 atoms): from 54 s (1 face) to 9.2 min (12 faces) on 16 vCPUs (AMD EPYC), summing to 13 min.", "r²SCAN relaxation in a fixed cell, 4 runs (spin-polarised, cell with vacuum): from 95 s (48 atoms, 25 k-points, 5 steps) to 9.1 min (48 atoms, 28 k-points, 12 steps) on 16 vCPUs (AMD EPYC), summing to 17 min.", "r²SCAN single point, 7 runs (spin-polarised): from 72 s (8 atoms, 1,680 k-points) to 4.5 min (48 atoms, 60 k-points, cell with vacuum) on 16 vCPUs (AMD EPYC), summing to 19 min.", "Together these used 13 vCPU-hours.", "These runs were for 4 cuts of its faces together."]}}